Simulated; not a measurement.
{"material": "amorphous B₇₀Si₃₀ oxide", "nominal_atomic_percent": {"B": 26.42, "O": 62.26, "Si": 11.32}, "how_its_cells_were_made": "The learned potential PET-MAD-S 1.6 cooled 6 melts of about 98 atoms (starting temperature 4200 to 4500 K) at 120 K/ps, with its pressure corrected to DFT's, to 45% of their starting temperature, and then to 300 K in a few ps. VASP, in r²SCAN+rVV10 without spin, then relaxed each glass's atoms and volume at 0 K. Springs kept the hot anions from pairing. So fast a quench leaves more disorder than a real glass has, and the composition may really crystallise or unmix.", "cell": "Number 3 of 6. One cell's values scatter about the glass's.", "atoms_in_the_cell": {"B": 26, "O": 61, "Si": 11}, "structure": {"method": "A learned potential's quench, last relaxed in r²SCAN+rVV10 by our DFT code.", "cubic_cell_side_angstrom": 11.194, "positions_angstrom": {"B": [[10.69, 1.67, 6.68], [9.61, 1.36, 9.14], [10.75, 0.63, 2.46], [0.76, 7.98, 1.03], [11.03, 4.17, 6.56], [10.08, 0.34, 0.21], [5.55, 10.16, 3.59], [7.84, 2.47, 10.52], [3.43, 1.14, 4.53], [3.79, 5.53, 7.91], [11.0, 4.2, 1.74], [0.19, 5.82, 11.16], [3.3, 3.58, 10.07], [4.16, 0.43, 2.41], [7.54, 8.98, 3.55], [7.04, 5.68, 4.32], [5.28, 3.5, 7.39], [2.11, 7.44, 6.21], [5.87, 1.15, 4.82], [6.58, 3.44, 5.22], [4.08, 4.68, 0.8], [2.48, 6.49, 4.05], [2.2, 4.61, 2.42], [9.0, 10.31, 1.96], [6.4, 8.56, 8.24], [8.7, 3.74, 1.29]], "O": [[1.91, 8.16, 0.36], [6.76, 8.14, 9.49], [0.87, 4.29, 2.59], [6.15, 8.95, 3.56], [2.52, 6.39, 5.4], [3.5, 1.36, 3.15], [2.8, 8.37, 9.09], [7.17, 6.38, 5.48], [7.22, 8.44, 7.17], [0.46, 1.05, 3.37], [5.13, 5.17, 1.52], [5.69, 2.38, 8.05], [7.08, 4.31, 4.3], [5.83, 3.94, 6.23], [0.16, 4.38, 7.87], [8.38, 1.93, 9.38], [8.24, 8.67, 4.67], [9.42, 7.26, 6.49], [2.92, 4.16, 1.37], [4.55, 6.65, 7.85], [4.48, 7.68, 10.93], [10.25, 0.64, 10.09], [11.19, 6.86, 0.83], [10.86, 5.22, 5.7], [4.07, 4.61, 10.63], [6.04, 9.65, 0.35], [4.27, 4.26, 7.92], [9.77, 3.8, 2.16], [4.58, 1.33, 5.26], [2.02, 3.74, 9.66], [10.14, 1.53, 7.91], [0.86, 9.86, 4.43], [6.81, 2.11, 5.0], [10.92, 0.92, 1.13], [7.73, 4.68, 1.25], [2.82, 5.41, 3.32], [10.86, 7.46, 4.25], [0.62, 6.01, 9.88], [9.7, 11.04, 2.89], [8.14, 9.36, 2.38], [5.54, 0.41, 9.89], [10.86, 2.9, 6.09], [2.31, 0.78, 5.17], [6.51, 2.74, 10.56], [6.83, 7.06, 0.66], [5.15, 9.12, 8.05], [3.53, 10.14, 10.9], [9.16, 10.59, 0.62], [3.88, 2.35, 9.98], [11.04, 0.55, 5.98], [2.12, 7.67, 3.46], [6.89, 6.33, 3.13], [0.35, 8.85, 2.02], [3.03, 8.38, 6.54], [4.71, 0.7, 1.2], [2.43, 5.72, 8.03], [6.25, 0.01, 4.17], [0.81, 7.54, 6.58], [4.35, 10.36, 2.98], [11.12, 4.56, 0.41], [8.67, 2.69, 0.4]], "Si": [[0.83, 0.26, 4.74], [5.41, 1.99, 9.6], [6.05, 8.13, 10.96], [1.29, 4.94, 8.87], [7.97, 7.71, 5.96], [10.78, 6.84, 5.76], [6.63, 5.78, 1.62], [3.87, 8.16, 7.89], [0.72, 8.51, 3.57], [3.15, 8.59, 10.64], [4.97, 10.82, 11.19]]}}, "density": {"method": "The volume that VASP's r²SCAN+rVV10 gave after the learned potential's quench.", "known_error": "It was 4% from the measured density (root mean square) in 45 oxide glasses and dense films.", "g_per_cm3": 1.85}, "thermal_conductivity": {"method": "Calculated by the harmonic theory of Allen and Feldman, in r²SCAN+rVV10 without spin, by our plane-wave PAW DFT code. That relaxed the cell's atoms again at its volume, to 0.003 eV/Å, and found its force constants by perturbation theory, at 500 eV and Γ. They were interpolated to 4×4×4 wavevectors, with the long-ranged forces of the Born charges. A mode's diffusivity sums its couplings to the others by the heat flux, and we gave that sum's delta function a Gaussian's standard deviation of 2 meV, which is four spacings of the lower half of the modes. The modes have Bose–Einstein statistics, and the structure is frozen at every temperature. Anharmonicity, the long free paths of sound waves, any electrons' heat and a film's interfaces are left out.", "known_error": "It usually reads low, and it failed its check on films. For about 55 bulk oxide glasses at room temperature, it gave a median 0.8 of the measured value, and 0.65 to 1.1 for eight in ten. About a quarter of those were measured as diffusivities, which we multiplied by our own heat capacities. For 19 oxide and nitride films the median was 0.8 too, but that range was 0.5 to 1.6, and it predicted the changes between one laboratory's films no better than assuming none. In–Zn and In–Ga–Zn oxides read 0.45 to 0.75, and no oxide of Hf or Zr could be checked. Other temperatures are nearly unchecked, and the cold values can be much lower still, as Si₃N₄'s was at 100 K.", "cautions": ["Some of these results are doubtful; see the notes after them."], "at_300_k_w_per_m_k": 0.615, "along_x_y_and_z_at_300_k_w_per_m_k": [0.543, 0.59, 0.714], "by_temperature_w_per_m_k": {"100 K": 0.303, "150 K": 0.409, "200 K": 0.493, "250 K": 0.56, "300 K": 0.615, "400 K": 0.702, "500 K": 0.765, "600 K": 0.811}, "notes_on_the_results": {"cautions": ["In this cell, some interpolated modes away from Γ are imaginary, and are left out."]}}, "dielectric_response": {"method": "Perturbation theory in r²SCAN+rVV10 by our DFT code, on a shifted 2×2×2 mesh, with the ions' part from the harmonic modes at Γ. One soft mode can dominate that part in a cell.", "known_error": "These weren't themselves checked against measurements. In 356 oxide cells both constants were a median 2% above those of a method in VASP, whose static constant erred by about 25% against measured oxides. That one was 1.6 to 1.8 times too high for five of nine films with much La or Zr, and only 0.4 to 0.6 of the four highest measured constants, those of Nb₂O₅, SrTa₂O₆, LaLuO₃ and a bismuth borate.", "electronic_dielectric_constant": 2.06, "static_dielectric_constant": 3.25, "mean_born_charges_e": {"B": 2.2, "O": -1.52, "Si": 3.21}}, "run_times": ["r²SCAN+rVV10 relaxation, perturbation theory with a field and Allen–Feldman sums in our DFT code (98 atoms): 408 s on 16 vCPUs (AMD EPYC)."]}